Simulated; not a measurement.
{"material": "amorphous Ge₃₀S₅₀Se₂₀", "nominal_atomic_percent": {"Ge": 30.0, "S": 50.0, "Se": 20.0}, "how_its_cells_were_made": "A learned potential (a NEP) cooled 6 melts of about 100 atoms (starting temperature 1200 K) at 0.7 K/ps, under 0.3 GPa, and another, PET-MAD, annealed them. VASP, in r²SCAN+rVV10 without spin, then relaxed each glass's atoms and volume at 0 K. The melts were cooled under a load, which was chosen to bring six trial glasses near their measured densities. So fast a quench leaves more disorder than a real glass has, and the composition may really crystallise or unmix.", "cell": "Number 5 of 6. One cell's values scatter about the glass's.", "atoms_in_the_cell": {"Ge": 30, "S": 50, "Se": 20}, "structure": {"method": "A learned potential's quench, last relaxed in r²SCAN+rVV10 by our DFT code.", "cubic_cell_side_angstrom": 14.109, "positions_angstrom": {"Ge": [[6.71, 9.54, 5.78], [13.79, 2.29, 5.6], [10.34, 6.9, 12.06], [0.97, 9.26, 8.76], [7.68, 12.74, 2.41], [6.17, 1.85, 2.44], [9.28, 8.1, 6.05], [12.74, 14.03, 3.32], [1.73, 1.39, 12.51], [11.77, 6.63, 6.66], [4.17, 4.78, 2.47], [10.82, 2.62, 13.71], [13.22, 12.98, 12.31], [2.36, 10.43, 11.7], [13.8, 9.01, 5.41], [3.79, 7.7, 10.15], [12.46, 9.65, 11.11], [3.23, 4.16, 11.04], [2.24, 2.92, 7.97], [1.55, 4.45, 0.17], [5.77, 10.2, 12.06], [12.52, 5.9, 0.29], [9.19, 3.67, 11.44], [13.24, 11.17, 3.68], [4.11, 0.61, 7.71], [6.92, 13.64, 9.51], [5.18, 7.37, 3.47], [6.51, 13.08, 6.09], [7.14, 9.43, 1.35], [10.73, 3.42, 6.72]], "S": [[1.07, 10.07, 3.96], [0.51, 6.33, 0.83], [6.04, 11.3, 1.98], [11.74, 4.9, 8.07], [4.49, 13.92, 5.66], [12.38, 6.03, 12.17], [1.44, 4.14, 9.67], [4.07, 11.6, 12.49], [8.69, 3.32, 13.57], [10.33, 9.01, 11.32], [8.11, 13.16, 4.56], [9.63, 11.71, 1.95], [4.17, 13.94, 0.72], [1.96, 11.07, 9.63], [10.38, 6.52, 4.91], [0.67, 11.12, 13.12], [3.2, 5.24, 13.0], [0.41, 1.18, 3.78], [0.33, 3.08, 13.04], [7.57, 11.55, 12.1], [1.9, 0.71, 8.01], [4.37, 0.51, 2.67], [10.82, 0.83, 2.54], [0.58, 0.17, 11.06], [8.55, 3.99, 6.47], [8.15, 3.79, 4.47], [10.82, 8.39, 7.65], [10.92, 1.36, 7.53], [11.97, 9.4, 4.15], [7.28, 7.64, 2.72], [7.36, 0.86, 11.25], [3.83, 6.88, 1.75], [9.03, 5.76, 10.67], [8.75, 9.97, 4.97], [7.59, 0.56, 1.25], [13.58, 8.1, 9.93], [4.7, 13.34, 9.35], [13.32, 12.42, 1.85], [9.15, 10.15, 0.7], [12.41, 12.71, 5.08], [13.92, 6.88, 6.01], [7.22, 7.62, 6.81], [6.09, 11.17, 7.17], [2.55, 7.75, 8.26], [11.21, 2.68, 11.49], [13.38, 9.62, 13.21], [6.65, 2.29, 4.59], [14.02, 10.38, 7.16], [4.49, 2.82, 7.86], [1.35, 3.72, 6.08]], "Se": [[4.86, 5.36, 4.67], [8.06, 11.61, 9.96], [5.63, 9.21, 9.91], [2.51, 8.12, 12.11], [3.85, 1.94, 11.59], [9.37, 6.78, 0.11], [4.62, 9.31, 4.67], [4.92, 5.58, 10.14], [7.44, 2.78, 10.13], [11.07, 0.38, 0.37], [12.45, 11.8, 10.25], [11.92, 3.44, 4.69], [13.12, 1.18, 7.63], [2.27, 3.41, 2.17], [11.92, 3.85, 1.29], [5.98, 8.46, 13.65], [7.64, 0.51, 7.51], [2.02, 14.08, 0.32], [5.97, 3.85, 1.2], [11.24, 7.66, 1.2]]}}, "density": {"method": "The volume that VASP's r²SCAN+rVV10 gave after the learned potential's quench.", "known_error": "It was about 4% under the measured density in 32 chalcogenide glasses and films.", "g_per_cm3": 3.17}, "thermal_conductivity": {"method": "Calculated by the harmonic theory of Allen and Feldman, in r²SCAN+rVV10 without spin, by our plane-wave PAW DFT code. That relaxed the cell's atoms again at its volume, to 0.003 eV/Å, and found its force constants by perturbation theory, at 300 eV and Γ. They were interpolated to 4×4×4 wavevectors, with the long-ranged forces of the Born charges. A mode's diffusivity sums its couplings to the others by the heat flux, and we gave that sum's delta function a Gaussian's standard deviation of 0.55 meV, which is four spacings of the lower half of the modes. The modes have Bose–Einstein statistics, and the structure is frozen at every temperature. Anharmonicity, the long free paths of sound waves, any electrons' heat and a film's interfaces are left out.", "known_error": "It usually reads low, and it failed its check on changes. For about 35 chalcogenide glasses and films at room temperature, it gave a median of about 0.75 of the measured value, and 0.6 to 1.15 for eight in ten. Most bulk selenides read about 0.7, as did Ge₂Sb₂Te₅, the best-measured film, while one laboratory's films and two Te-rich glasses mostly read high. It followed the changes among bulk Ge–Ga–Se glasses, but among like tellurides it did worse than assuming none. Other temperatures are unchecked, and many such glasses soften or crystallise below 600 K.", "at_300_k_w_per_m_k": 0.179, "along_x_y_and_z_at_300_k_w_per_m_k": [0.154, 0.229, 0.152], "by_temperature_w_per_m_k": {"100 K": 0.147, "150 K": 0.163, "200 K": 0.171, "250 K": 0.176, "300 K": 0.179, "400 K": 0.182, "500 K": 0.183, "600 K": 0.184}}, "dielectric_response": {"method": "Perturbation theory in r²SCAN+rVV10 by our DFT code, on one shifted k-point, with the ions' part from the harmonic modes at Γ. One soft mode can dominate that part in a cell.", "known_error": "These weren't checked against measurements, and defect levels in a quenched cell's gap can inflate them. In 99 chalcogenide cells the electronic constant was a median 6% above that of a method in VASP, and the static one 9%.", "electronic_dielectric_constant": 5.03, "static_dielectric_constant": 6.74, "mean_born_charges_e": {"Ge": 2.46, "S": -1.16, "Se": -0.79}}, "run_times": ["r²SCAN+rVV10 relaxation, perturbation theory with a field and Allen–Feldman sums in our DFT code (100 atoms): 739 s on 16 vCPUs (AMD EPYC)."]}